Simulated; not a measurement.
{"formula": "LaRhIrSnP", "space_group": "P4/nmm", "property": "optical response and colour of a metal", "method": {"name": "r²SCAN", "program": "dft", "known_error": "In our tests on 21 metals, its reflectance near 633 nm missed the measured one by 4 percentage points in the median, but by 19 to 28 in copper, TiN and AuAl₂, and in an earlier test by 38 in VN."}, "notes": ["The spectrum is that of independent particles, without local fields or spin–orbit coupling. The free electrons' damping isn't calculated, but taken as 0.1 eV. The transitions between bands are smeared by 0.1 eV, and their lifetimes, which would smooth peaks and dips, are left out.", "A reflectance is a flat surface's at normal incidence, and the colour is that of its mirror reflection in daylight. They and ε are means over polarisations. The film is free-standing and has that mean ε, and the sunlight is AM1.5G. The sphere is far smaller than the wavelength, and a value for a range is a mean over photon energy.", "r²SCAN misplaces the f levels of La, so the transitions from or to them are unreliable.", "The lowest plasmon is taken as the first energy at which ε₁ rises through zero with an ε₂ under 2, or under 5 if that zero is sharp. The strongest peak of energy loss can lie far higher. Over 8 eV ε₁ often grazes zero, so the plasmon can be many eV wide, and another zero could have counted. Its energy hasn't been tested against measurement."], "structure": {"origin_choice": 2, "cell": {"a": 4.408, "c": 10.089}, "sites": [["La", "2c", 0.25, 0.25, 0.2748], ["Rh", "2c", 0.25, 0.25, 0.591], ["Ir", "2a", 0.75, 0.25, 0], ["Sn", "2c", 0.25, 0.25, 0.8573], ["P", "2b", 0.75, 0.25, 0.5]], "relaxed_in": "r²SCAN", "starting_structure": "a calculated one from the Open Quantum Materials Database"}, "values": {"unscreened_plasma_energy_of_free_electrons_eV": 3.78, "least_unscreened_plasma_energy_over_polarisations_eV": 3.04, "polarisation_of_plasmon_and_onset": "across c", "lowest_plasmon_eV": 16.37, "interband_onset_eV": null, "reflectance_percent": {"450 nm": 44, "550 nm": 43, "633 nm": 48, "650 nm": 49}, "permittivity_at_633_nm": {"ε1": 1.0, "ε2": 15}, "interband_ε2": {"0.5 eV": 20, "0.75 eV": 34, "1 eV": 23, "1.25 eV": 21, "1.5 eV": 21, "2 eV": 14, "3 eV": 12, "5 eV": 8.9}, "colour_CIELAB": {"L*": 72, "a*": 3, "b*": 0, "C*": 3}, "sunlight_absorbed_by_an_opaque_piece_percent": 50, "daylight_through_a_10_nm_film_percent": 32, "width_of_hyperbolic_range_eV": 0.0, "absorption_of_a_small_sphere_in_water_um2_per_um3": {"400 to 700 nm": 15, "700 to 1350 nm": 6.3}, "mean_interband_ε2_from_800_to_2500_nm": 24}, "ground_state": {"method": "r²SCAN", "program": "dft", "energy_above_hull_meV_per_atom": 59, "magnetic_order": "none"}, "notes_on_the_results": {"notes": ["The free electrons' plasma energy is 3.78 eV (4.1 across c and 3.0 along c). The plasmon is given for light polarised across c, where the crystal conducts best. That polarisation's ε₁ first rises through zero at 0.64 eV, but with an ε₂ of 29 that is too damped to count as a plasmon. The lowest zero that is sharp, or has little loss, is the plasmon at 16.37 eV.", "Up to 8 eV, the mean ε₂ of the transitions between bands has a local peak of 34 at 0.8 eV. For light polarised across c, the ε₂ of the transitions between bands is already over 1 at 0.3 eV, the lowest energy that is looked at, so no onset is given. A clear window, in which it stays under 1 just above the plasmon, is looked for only where the plasmon lies under 5 eV.", "At 633 nm, by axis, ε is −2.0 + 16i across c and 7.0 + 11i along c. Depending on the polarisation, it reflects 53% across c and 38% along c, a contrast of 15 points.", "The absorption of a small sphere of it in water has no strong, clear peak between 0.5 and 5 eV, but rises to 46 μm² per μm³ by 5 eV. The sphere's plasmon needs ε₁ near −3.5 and a small ε₂.", "From 5.87 eV to 6.37 eV, ε₁ is negative for one polarisation and positive for another, and that is the widest of several such stretches. But to count as hyperbolic it has to be larger in size than ε₂ in both, and no such range is 0.05 eV wide. Within that stretch it comes nearest at 6.00 eV, where ε is 0.76 + 7.5i across c and −0.32 + 7.2i along c."]}, "run_times": {"this_property": ["r²SCAN single point with independent-particle optics (10 atoms, 294 k-points, 147-point k-mesh for the optics, 167 bands, k·p interpolation between the k-points): 2.2 min on 4 vCPUs (Intel Xeon)."]}}